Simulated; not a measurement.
{"formula": "AlRuO4", "space_group": "P2_1/c", "property": "infrared spectrum", "method": {"name": "PBEsol+U (U = 3.5 eV on Ru), from the harmonic vibrations at Γ and the Born charges", "program": "dft", "known_error": "In our tests of r²SCAN on 200 measured infrared and Raman lines of 41 crystals, half of the frequencies were within 1.6% and nine in ten within 7%, soft ones worst, but no intensity was compared with a measurement; none of those tests was in PBEsol+U."}, "notes": ["By symmetry, the optical modes are 6Ag + 6Bg, seen in Raman spectra alone; and 11Au + 10Bu, seen in infrared spectra alone.", "The lines are at their harmonic, transverse frequencies. Stability away from Γ wasn't calculated. Only some are described one by one, mostly the strongest. Intensities are areas, averaged over directions and for a mole of the formula as it's written. A relative one has the largest as 100, and is null where symmetry forbids the line. Brackets give the direction of the field that is absorbed. Only the main shares of the kinetic energy are given. A line with no motion named may still stretch bonds.", "The remaining notes are on the crystal's structure and ground state.", "r²SCAN can choose the wrong magnetic order, or give one to a crystal that really has none."], "caution": "The crystal's structure or ground state is in some doubt; see the notes after the results.", "structure": {"cell": {"a": 5.343, "b": 4.495, "c": 5.357, "beta": 114.05}, "sites": [["Al", "2a", 0, 0, 0], ["Ru", "2d", 0.5, 0, 0.5], ["O", "4e", 0.1496, 0.1975, 0.3456], ["O", "4e", 0.3424, 0.692, 0.6476]], "relaxed_in": "r²SCAN", "starting_structure": "a calculated one from the Alexandria database"}, "values": {"infrared_active_lines": 21, "strongest_line_cm-1": 494, "its_intensity_km_per_mol": 2035, "total_intensity_km_per_mol": 9490, "highest_polar_longitudinal_frequency_cm-1": 756, "lines": [{"frequency_cm-1": 147, "symmetry": "Ag", "relative_intensity": null, "raman_active": true, "kinetic_energy": "O 100%"}, {"frequency_cm-1": 344, "symmetry": "Bu (⊥ b)", "relative_intensity": 25, "raman_active": false, "kinetic_energy": "O 45%, Al 40%, Ru 16%"}, {"frequency_cm-1": 361, "symmetry": "Bu (⊥ b)", "relative_intensity": 30, "raman_active": false, "kinetic_energy": "O 64%, Al 20%, Ru 17%"}, {"frequency_cm-1": 362, "symmetry": "Au (∥ b)", "relative_intensity": 34, "raman_active": false, "kinetic_energy": "Al 43%, O 37%, Ru 20%"}, {"frequency_cm-1": 494, "symmetry": "Bu (⊥ b)", "relative_intensity": 100, "raman_active": false, "kinetic_energy": "Al 69%, O 27%", "motion": "stretches Al–O"}, {"frequency_cm-1": 574, "symmetry": "Bu (⊥ b)", "relative_intensity": 26, "raman_active": false, "kinetic_energy": "O 83%, Ru 15%", "motion": "stretches Ru–O and Al–O"}, {"frequency_cm-1": 619, "symmetry": "Bu (⊥ b)", "relative_intensity": 77, "raman_active": false, "kinetic_energy": "O 80%", "motion": "stretches Ru–O"}, {"frequency_cm-1": 638, "symmetry": "Au (∥ b)", "relative_intensity": 51, "raman_active": false, "kinetic_energy": "O 77%", "motion": "stretches Ru–O"}, {"frequency_cm-1": 683, "symmetry": "Bu (⊥ b)", "relative_intensity": 23, "raman_active": false, "kinetic_energy": "O 92%", "motion": "stretches Ru–O and Al–O"}, {"frequency_cm-1": 786, "symmetry": "Bg", "relative_intensity": null, "raman_active": true, "kinetic_energy": "O 100%", "motion": "stretches Ru–O"}], "all_absorbing_lines_cm-1": [182, 215, 225, 235, 266, 339, 344, 361, 362, 374, 378, 465, 476, 494, 552, 574, 582, 619, 638, 680, 683], "their_relative_intensities": [0, 2, 10, 1, 0, 13, 25, 30, 34, 7, 10, 0, 16, 100, 22, 26, 0, 77, 51, 19, 23]}, "ground_state": {"method": "r²SCAN", "program": "dft", "energy_above_hull_meV_per_atom": 7, "magnetic_order": "antiferromagnetic"}, "notes_on_the_results": {"notes": ["Perturbation theory here doesn't take r²SCAN with spin, so the crystal was relaxed again in PBEsol+U, with a U of 3.5 eV on Ru. These results are for that crystal, and the structure that is given is the one from which it began. The new cell is the same size, and its gap on the k-mesh is 0.70 eV.", "The Born charges, as means over directions and each element's atoms, are 3.62 for Al, 6.52 for Ru and −2.53 for O.", "The remaining notes are on the crystal's structure and ground state.", "The crystal lies 7 meV per atom above another structure of this formula, one from our own calculations in space group I4_1md.", "Without a U, the gap in r²SCAN of a compound with moments on an open d shell can be several times too narrow.", "The ground state leaves out spin–orbit coupling, which is strong on Ru, and can change or remove the moments, and with them the order and any gap."]}, "run_times": {"this_property": ["PBEsol+U single point (24 atoms, 50 k-points, spin-polarised): 17 s on 4 vCPUs (AMD EPYC).", "PBEsol+U single point, 2 runs (24 atoms, spin-polarised): 14 s (192 k-points) and 21 s (180 k-points) on 16 vCPUs.", "PBEsol+U relaxation (24 atoms, 105 k-points, spin-polarised, 5 steps): 73 s on 16 vCPUs (Intel Xeon).", "PBEsol+U single point with band energies, 2 runs (24 atoms, 180 k-points, spin-polarised): 24 s (bands at 44 k-points) and 26 s (bands at 181 k-points) on 16 vCPUs (AMD EPYC).", "PBEsol+U DFPT Γ-point phonons, permittivity and Born charges with their ground state (24 atoms, 180 k-points, 720-point k-mesh for the field's response in a reduced basis, spin-polarised): 38 min on 32 vCPUs (Intel Xeon).", "Together these used 21 vCPU-hours."]}}